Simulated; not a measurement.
{"formula": "Li2Mn3O7", "space_group": "P-1", "property": "Bader charges", "method": {"name": "r²SCAN+U (U = 1.7 eV on Mn), with Bader's analysis of the density", "program": "our DFT code", "known_error": "In our tests on over 100 crystals, our DFT code's and VASP's mean charges of an element differed by 0.01 e in the median, and by about 0.3 e at most, in perchlorates, where our DFT code's match a calculation with all the electrons."}, "notes": ["Sites are numbered by element in the order of the structure's list, and are given only where an element's atoms differ by 0.05 e or more.", "A Bader charge is not an oxidation state: in a salt it's usually smaller, and in an alloy it also counts how the atoms share the space.", "Our own script averages the atoms' charges, and gives any maximum of the density on a bond between two like atoms of a non-metal or metalloid to those atoms.", "The remaining notes are on the crystal's structure and ground state.", "In our tests on oxides, the gap in r²SCAN with a U missed measured ones by 0.5 eV on average, and was about as often too wide as too narrow.", "r²SCAN+U can choose the wrong magnetic order, or give one to a crystal that really has none."], "caution": "The crystal's structure or ground state is in some doubt; see the notes after the results.", "values": {"mean_charges_e": {"Li": 0.91, "Mn": 1.99, "O": -1.11}, "charges_of_unlike_sites_e": {"O1": -1.12, "O2": -1.04, "O3": -1.17, "O4": -1.11, "O5": -1.1, "O6": -1.12, "O7": -1.12}, "mean_basin_volumes_Å3": {"Li": 3.1, "Mn": 6.7, "O": 13.2}}, "structure": {"cell": {"a": 5.913, "b": 6.406, "c": 7.513, "alpha": 104.05, "beta": 111.72, "gamma": 104.92}, "sites": [["Li", "2i", 0.2216, 0.2224, 0.0687], ["Li", "2i", 0.2194, 0.3475, 0.5323], ["Mn", "2i", 0.1423, 0.6421, 0.2218], ["Mn", "2i", 0.2828, 0.7765, 0.9219], ["Mn", "2i", 0.4197, 0.9208, 0.641], ["O", "2i", 0.0764, 0.3604, 0.2566], ["O", "2i", 0.0831, 0.7884, 0.4308], ["O", "2i", 0.2107, 0.9122, 0.1433], ["O", "2i", 0.2147, 0.5072, 0.9907], ["O", "2i", 0.3483, 0.0528, 0.8619], ["O", "2i", 0.3967, 0.6747, 0.7301], ["O", "2i", 0.4963, 0.2034, 0.5746]], "relaxed_in": "r²SCAN+U (U = 1.7 eV on Mn)", "starting_structure": "a calculated one from the Materials Project"}, "ground_state": {"method": "r²SCAN+U", "program": "our DFT code", "energy_above_hull_meV_per_atom": 18, "magnetic_order": "ferromagnetic", "kind_of_order_is_decided_in_this_method": false}, "notes_on_the_results": {"notes": ["The remaining notes are on the crystal's structure and ground state.", "The magnetic order is undecided, since the lowest states are too close to rank with confidence.", "The gap depends on the order: in r²SCAN+U and on the same k-points, another state, with opposed spins and no net moment, has a gap that is 0.21 eV wider."]}, "run_times": {"this_property": ["Our DFT code, r²SCAN+U single point with Bader charges (24 atoms, 240 k-points, spin-polarised): 3.0 min on 16 vCPUs (Intel Xeon)."]}}